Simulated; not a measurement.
{"formula": "Na2YScTe4", "space_group": "P2/m", "property": "relaxed structure and formation energy", "method": {"name": "r²SCAN+rVV10", "program": "dft"}, "notes": ["A learned potential took the relaxation's first steps, and DFT finished it. No distortion of lower symmetry was looked for, except any that an order of spins or orbitals brings, so the crystal may be unstable against one.", "The values with spin–orbit coupling rest on a further run, with no atom moved. All the others leave it out.", "The hull is built from a list of measured and predicted phases of these elements, in the same method. Most of those were relaxed by a learned potential and then loosely by DFT, which in a few left the potential's cell as it was.", "In our tests the cohesive energies of 22 transition metals missed by 0.4 eV per atom on average, and a compound carries its elements' errors in proportion.", "A label such as Na1 counts that element's sites, in the structure's order.", "The formation energy is relative to bcc Na, hcp Y (ferromagnetic in r²SCAN+rVV10, unlike the real metal; the moments lower that metal by about 40 meV per Y atom), hcp Sc (ferromagnetic in r²SCAN+rVV10, unlike the real metal; the moments lower that metal by about 40 meV per Sc atom) and trigonal Te.", "Our list of phases has no other structure of this formula, so none was compared.", "Without spin–orbit coupling, a narrow gap in r²SCAN+rVV10 of a compound of Sb, Te, Hg or Tl can be too wide as well as too narrow.", "With spin–orbit coupling a gap in r²SCAN+rVV10 is usually too narrow, so it needn't be nearer the real one than the gap without."], "structure": {"cell": {"a": 7.464, "b": 4.309, "c": 7.822, "beta": 108.53}, "sites": [["Na", "1a", 0, 0, 0], ["Na", "1e", 0.5, 0.5, 0], ["Y", "1f", 0, 0.5, 0.5], ["Sc", "1g", 0.5, 0, 0.5], ["Te", "2m", 0.2542, 0, 0.7324], ["Te", "2n", 0.2679, 0.5, 0.2739]], "relaxed_in": "r²SCAN+rVV10", "before_relaxation": {"source": "a calculated one from the Alexandria database", "space_group": "P2/m", "cell": {"a": 7.515, "b": 4.338, "c": 7.953, "beta": 108.33}, "sites": [["Na", "1a", 0, 0, 0], ["Na", "1e", 0.5, 0.5, 0], ["Y", "1f", 0, 0.5, 0.5], ["Sc", "1g", 0.5, 0, 0.5], ["Te", "2m", 0.2533, 0, 0.7292], ["Te", "2n", 0.2693, 0.5, 0.2772]]}}, "values": {"formation_energy_eV_per_atom": -1.485, "energy_above_hull_meV_per_atom": 8, "cohesive_energy_eV_per_atom": 4.09, "band_gap_eV": 1.16, "gap_is_direct": true, "least_direct_gap_eV": 1.16, "density_g_per_cm3": 4.81, "volume_Å3_per_atom": 29.81, "magnetic_order": "none", "formation_energy_with_spin_orbit_eV_per_atom": -1.477, "band_gap_with_spin_orbit_eV": 0.87, "least_direct_gap_with_spin_orbit_eV": 0.87, "dimensions_of_bonding": 3, "is_polar": false, "nearest_neighbours_Å": {"Sc–Te": 2.96, "Y–Te": 3.06, "Na–Te": 3.15}, "neighbours": {"Na1": "6 Te at 3.24 Å [NaTe₆ octahedron, angles 83 to 97°]", "Na2": "6 Te at 3.15 Å [NaTe₆ octahedron, angles 83 to 97°]", "Y": "6 Te at 3.06 Å [YTe₆ octahedron, angles 87 to 93°]", "Sc": "6 Te (2 at 2.96 and 4 at 2.97 Å) [ScTe₆ octahedron]", "Te1": "1 Sc at 2.96 Å, 2 Y at 3.06 Å and 3 Na (2 at 3.15 and 1 at 3.24 Å)", "Te2": "2 Sc at 2.97 Å, 1 Y at 3.06 Å and 3 Na (1 at 3.15 and 2 at 3.24 Å)"}, "lowest_mixture_of_other_formulas": [{"formula": "NaScTe2", "space_group": "R-3m", "share_of_atoms": 0.5, "formation_energy_eV_per_atom": -1.409, "structure_is_by_analogy": true}, {"formula": "NaYTe2", "space_group": "R-3m", "share_of_atoms": 0.5, "formation_energy_eV_per_atom": -1.577, "structure_is_by_analogy": true}], "energy_above_that_mixture_meV_per_atom": 8}, "notes_on_the_results": {"notes": ["Through its 6 Te, Na1 shares edges with 6 Na, 4 Y and 2 Sc, and corners with 6 Sc. Through its 6 Te, Na2 shares edges with 6 Na, 2 Y and 4 Sc, and corners with 6 Y. Through its 6 Te, Y shares edges with 6 Na, 2 Y and 4 Sc, and corners with 6 Na. Through its 6 Te, Sc shares edges with 6 Na, 4 Y and 2 Sc, and corners with 6 Na.", "No moments survive from a start with parallel spins.", "The band gap is direct, at Γ."], "on_the_method": {"known_error": "On compounds with a large volume per atom in our tests, it missed measured formation enthalpies by 0.06 eV per atom and volumes by 1.7% on average. Its competing phases and elements may have used any of our builds. Put on one zero, their energies agreed within 0.13 meV per atom in nine of ten, but about one magnetic run in fifty ended in another state."}}, "run_times": {"relaxation_and_ground_state": ["The learned potential PET-MAD, first guess at the structure, which DFT may not use (8 atoms): 7 s on 4 vCPUs (AMD EPYC).", "r²SCAN+rVV10 single point, 3 runs (8 atoms): from 10 s (32 k-points) to 15 s (168 k-points) on 4 vCPUs (Intel Xeon), summing to 38 s.", "r²SCAN+rVV10 relaxation (8 atoms, 36 k-points, 5 steps): 12 s on 4 vCPUs (Intel Xeon).", "r²SCAN+rVV10 single point with band energies (8 atoms, 36 k-points, bands at 108 k-points): 9 s on 16 vCPUs (Intel Xeon).", "r²SCAN+rVV10 single point with band energies (8 atoms, 36 k-points, bands at 26 k-points): 16 s on 4 vCPUs (Intel Xeon).", "r²SCAN+rVV10+SOC single point with band energies, 2 runs (8 atoms, 32 k-points): 7 s (with a search for the band edges over many further k-points) and 15 s (bands at 12 k-points) on 16 vCPUs (Intel Xeon).", "Together these used 13 vCPU-minutes."]}}